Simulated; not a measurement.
{"title": "F* + H* → HF(g), at the two atoms of one dimer (Ge–F and Ge–H) on otherwise H-covered Ge(001)-2×1", "sort": "recombinative desorption", "process": "epitaxy on Ge from the vapour, or its doping, pretreatment or contamination", "equation": "F* + H* → HF(g)", "surface": "H-covered Ge(001)-2×1: rows of dimers, eight to a cell. Each dangling bond bears H, except at the reacting site. The site is the two atoms of one dimer (Ge and Ge), of which the first bears F and the second H. In the equation, * marks a group on the surface.", "series": [{"series": "recombinative desorption, as the reaction changes (crystal: Ge; face: (001)-2×1; cover of the other sites: H; site: the two atoms of one dimer)", "what_changes": "the reaction", "here": "F* + H* → HF(g), at the two atoms of one dimer (Ge–F and Ge–H)"}, {"series": "recombinative desorption, as the crystal changes (reaction: F* + H* → HF(g); face: (001)-2×1; cover of the other sites: H; site: the two atoms of one dimer)", "what_changes": "the crystal", "here": "Ge, at the two atoms of one dimer (Ge–F and Ge–H)"}, {"series": "recombinative desorption, as the cover of the other sites changes (reaction: F* + H* → HF(g); crystal: Ge; face: (001)-2×1; at the two atoms of one dimer (Ge–F and Ge–H))", "what_changes": "the cover of the other sites", "here": "H"}, {"series": "recombinative desorption, as the face changes (reaction: F* + H* → HF(g); crystal: Ge; cover of the other sites: H)", "what_changes": "the face", "here": "(001)-2×1, at the two atoms of one dimer (Ge–F and Ge–H)"}, {"series": "recombinative desorption, as the site changes (reaction: F* + H* → HF(g); crystal: Ge; face: (001)-2×1; cover of the other sites: H)", "what_changes": "the site", "here": "at the two atoms of one dimer (Ge–F and Ge–H)"}, {"series": "recombinative desorption, as the site's atoms change (reaction: F* + H* → HF(g); crystal: Ge; face: (001)-2×1; cover of the other sites: H; site: the two atoms of one dimer)", "what_changes": "the site's atoms", "here": "at the two atoms of one dimer (Ge–F and Ge–H)"}], "method": {"slab": "The slab has 7 atomic layers, and was built at the bulk's r²SCAN+rVV10 lattice constants. Its lowest two layers are held, as is the underside's ending of H. The top's reconstruction and cover were chosen, and weren't tested against others. For this record DFT relaxed all but the 64 held atoms of the slab's 160 (Ge₁₁₂H₄₇F), in a periodic cell of 16.00 by 16.00 Å at 90° (2.56 nm²) that is 25 Å high.", "dft": "Plane-wave PAW DFT in our DFT code, with a cutoff of 570 eV (around which the plane waves fade out), the single k-point (0.25, 0.25), Gaussian smearing of 0.02 eV and a dipole correction. Each gas is one molecule in a box, at the same cutoff. Structures were converged on r²SCAN+rVV10's own forces, to 0.03 eV/Å unless a doubt says otherwise, by our optimiser, in which a learned potential only chooses the next point. Each energy is then a single point with a search for lower electronic states, magnetic ones included. The values in HSE06-D3(BJ), rev-vdW-DF2 and RPBE are such single points on r²SCAN+rVV10's structures, and not those methods' own minima or saddles. RPBE has no dispersion term, so can put a state that dispersion binds, as it does a large adsorbed molecule, far too high.", "search": "Paths were searched with the potential PET-MAD (PET-MAD-S 1.6, learned from r²SCAN without spin), with D3(BJ) added. From 3 choices of reacting atoms it relaxed 189 poses with the bonds half made, tried to climb from 3 of them to saddles, and drove the bonds from 20 other starts, and found 23 paths, repeats included. One of the lowest paths was then tried in DFT. Each saddle has a negative curvature in DFT, and was followed down on both sides. A lower path, or another reaction altogether, may exist.", "clusters": "A value “on a cluster” is the slab's in HSE06-D3(BJ), plus the named method's less HSE06-D3(BJ)'s on H13FGe9, which is cut from each structure around the reacting atoms, with H on its 12 cut bonds. A gas is its own cluster. Those runs are our DFT code's, all-electron and scalar-relativistic, with the functionals in x2c-TZVPPall with added diffuse functions, and with no counterpoise correction. Whatever the cluster leaves out, such as most of a molecule's binding by dispersion, stays the hybrid's. As a test of the cut, the change from r²SCAN+rVV10 to HSE06-D3(BJ) in the barrier differs by 0.01 eV between cluster and slab, or 1% of that value.", "zero_point_terms": "They are harmonic, from the vibrations of 8 atoms at and around the reacting bonds, with all the others held. Each is for r²SCAN+rVV10's own states, and needn't suit a method whose value is between others."}, "known_errors": ["This sort of step missed our check against measurements. Against 6 measured barriers to the desorption of H₂ from Si, Ge and diamond, and of HCl and HBr from Ge, with zero-point terms added and the lowest of our mechanisms for each, r²SCAN+rVV10 was off by 0.33 eV on average (15% of their mean size), and too high in 4. On the same structures the error was 0.34 eV (15%) in HSE06-D3(BJ), 0.43 eV (19%) in rev-vdW-DF2, 0.49 eV (21%) in RPBE. Of 8 differences over 0.3 eV between those cases, r²SCAN+rVV10 had the right sign in 8, and was off by 0.63 eV (39%) on average. Most of the references rest on desorption peaks with an assumed prefactor, and are uncertain by about 15%. The largest misses, on diamond, are each for one mechanism. ", "In 94 random steps of this kind, a second search with two to four times the tries found a path more than 0.1 eV lower, or one with no barrier, in 6, where barriers averaged 1.0 eV. Six slower ones hadn't ended, and neither search can find a mechanism that wasn't among its routes.", "On our structures, mostly of non-metals, VASP's single points repeated 133 of r²SCAN+rVV10's barriers to 0.008 eV on average (1% of their mean size), and 159 reaction energies to 0.012 eV (1%). A finer k-mesh moved such values by under 0.01 eV on average (under 1%), and by 0.17 eV at most.", "Energies are electronic ones, extrapolated to no smearing, with no zero-point, thermal or entropy terms and no spin–orbit coupling. They hold for this slab and coverage, and the slab's size wasn't varied for this case."], "reacting_bonds": {"site_and_mechanism": "the two groups join and leave", "bonds_to_form": ["F159–H160"], "bonds_to_break": ["Ge12–H160"], "pairs_that_the_search_drew_together": ["Ge11–H160"], "bonds_free_to_break_or_stay": ["Ge11–F159"]}, "outcome": "One saddle was found on the path.", "values": [{"quantity": "barrier", "definition": "The energy of the saddle less that of the surface before the step.", "eV": {"r²SCAN+rVV10": 1.78, "HSE06-D3(BJ)": 1.82, "rev-vdW-DF2": 1.53, "RPBE": 1.61, "ωB97M-V on a cluster": 1.97}, "agreement": "The slab's 3 methods with dispersion span 0.29 eV, or 16% of r²SCAN+rVV10's value.", "zero_point_term_to_add_eV": {"r²SCAN+rVV10": -0.08}}, {"quantity": "reverse barrier", "definition": "The energy of the saddle less that of the path's end.", "eV": {"r²SCAN+rVV10": 0.28, "HSE06-D3(BJ)": 0.46, "rev-vdW-DF2": 0.37, "RPBE": 0.47, "ωB97M-V on a cluster": 0.48}, "agreement": "The slab's 3 methods with dispersion span 0.18 eV, or 64% of r²SCAN+rVV10's value.", "zero_point_term_to_add_eV": {"r²SCAN+rVV10": -0.12}}, {"quantity": "reaction energy", "definition": "The energy of the products apart less that of the surface before the step. It's negative where the step releases energy. The surface after is the lowest of 3 relaxed forms.", "eV": {"r²SCAN+rVV10": 1.8, "HSE06-D3(BJ)": 1.63, "rev-vdW-DF2": 1.39, "RPBE": 1.19, "ωB97M-V on a cluster": 1.8}, "agreement": "The slab's 3 methods with dispersion agree on the sign, and span 0.41 eV, or 23% of r²SCAN+rVV10's value. RPBE, without dispersion, has the same sign as r²SCAN+rVV10.", "zero_point_term_to_add_eV": {"r²SCAN+rVV10": -0.01}}, {"quantity": "reaction energy before anything leaves", "definition": "The energy of the path's end less that of the surface before the step.", "eV": {"r²SCAN+rVV10": 1.49, "HSE06-D3(BJ)": 1.36, "rev-vdW-DF2": 1.16, "RPBE": 1.14, "ωB97M-V on a cluster": 1.49}, "agreement": "The slab's 3 methods with dispersion agree on the sign, and span 0.33 eV, or 22% of r²SCAN+rVV10's value. RPBE, without dispersion, has the same sign as r²SCAN+rVV10.", "zero_point_term_to_add_eV": {"r²SCAN+rVV10": 0.04}}, {"quantity": "desorption energy of what leaves", "definition": "The energy of the products apart less that of the path's end. It includes the surface's relaxation afterwards, and no barrier to it was searched for.", "eV": {"r²SCAN+rVV10": 0.31, "HSE06-D3(BJ)": 0.27, "rev-vdW-DF2": 0.22, "RPBE": 0.05, "ωB97M-V on a cluster": 0.31}, "agreement": "The slab's 3 methods with dispersion agree on the sign, and span 0.09 eV, or 29% of r²SCAN+rVV10's value. RPBE, without dispersion, has the same sign as r²SCAN+rVV10.", "zero_point_term_to_add_eV": {"r²SCAN+rVV10": -0.05}}], "rate_constants": {"about": "log₁₀ of rates in s⁻¹ over one saddle at one site, by harmonic transition-state theory. Each takes its method's energies, and r²SCAN+rVV10's quantum vibrations of the atoms that the zero-point terms cover, with those under 50 cm⁻¹ raised to that. The spread is that of the methods with dispersion. It isn't the whole error, since tunnelling, other paths, anharmonic motion and the other atoms' entropy are left out. None is given where a barrier is too low for the theory, or from a molecule that the method binds by under 3kT. They haven't been checked against measurements, and aren't rates of growth or etching.", "tables": [{"of": "From the surface before the step over the saddle.", "rates": [{"celsius": 300, "log10_per_second": {"r²SCAN+rVV10": -2.0, "HSE06-D3(BJ)": -2.4, "rev-vdW-DF2": 0.2, "RPBE": -0.5, "ωB97M-V on a cluster": -3.6}, "spread_in_decades": 3.8}, {"celsius": 400, "log10_per_second": {"r²SCAN+rVV10": 0.3, "HSE06-D3(BJ)": 0.0, "rev-vdW-DF2": 2.1, "RPBE": 1.5, "ωB97M-V on a cluster": -1.1}, "spread_in_decades": 3.2}, {"celsius": 500, "log10_per_second": {"r²SCAN+rVV10": 2.0, "HSE06-D3(BJ)": 1.7, "rev-vdW-DF2": 3.5, "RPBE": 3.0, "ωB97M-V on a cluster": 0.7}, "spread_in_decades": 2.8}]}, {"of": "Backwards from the path's end over the saddle. The molecule can desorb instead, so this doesn't rank gases by how readily they react.", "rates": [{"celsius": 300, "log10_per_second": {"r²SCAN+rVV10": 10.2, "HSE06-D3(BJ)": 8.6, "rev-vdW-DF2": 9.4, "RPBE": null, "ωB97M-V on a cluster": 8.5}, "spread_in_decades": 1.7}, {"celsius": 400, "log10_per_second": {"r²SCAN+rVV10": 10.4, "HSE06-D3(BJ)": 9.0, "rev-vdW-DF2": 9.7, "RPBE": null, "ωB97M-V on a cluster": 8.9}, "spread_in_decades": 1.5}, {"celsius": 500, "log10_per_second": {"r²SCAN+rVV10": 10.5, "HSE06-D3(BJ)": 9.4, "rev-vdW-DF2": null, "RPBE": null, "ωB97M-V on a cluster": 9.3}}]}]}, "states": {"about": "All of these are r²SCAN+rVV10's, unless a key names another method. An atom's number is its place in the cell, and a bonded neighbour is any atom within about 1.3 times the sum of the covalent radii, which at a saddle can be a mere contact. Energies count from the surface before the step, with any arriving gas far away. An imaginary wavenumber is from DFT's curvature along a direction that the optimiser's model gave, so its size is a lower limit. Stiff vibrations are the harmonic ones above 1300 cm⁻¹, of the atoms around the reacting bonds alone. Bader's charges are left out where their basins were doubtful, and on a slab with covalent bonds between like atoms, where their signs can mislead. Löwdin's are on another scale, and are too positive by the electrons that their orbitals miss, as their mean shows. A slab's gap and edges are those of the whole thin slab at its k-points, surface states and underside included, so they aren't the material's own. Those points omit Γ, so they can overstate even the slab's gap, and serve only to compare states. Where a molecule has no bound empty level, its LUMO is a state of its box. The dipole is the whole cell's, and is positive where its positive end is on top.", "in_order": [{"state": "the surface before the step", "is": "a minimum", "energy_eV": 0.0, "lengths_Å": {"F159–H160": 3.6, "Ge12–H160": 1.54, "Ge11–H160": 3.36, "Ge11–F159": 1.76}, "stiff_vibrations_per_cm": [2062], "bonded_neighbours_Å": {"Ge11": "F159 1.76, Ge23 2.45, Ge27 2.45, Ge12 2.51", "Ge12": "H160 1.54, Ge28 2.45, Ge24 2.45, Ge11 2.51", "F159": "Ge11 1.76", "H160": "Ge12 1.54"}, "loewdin_charges_e": {"Ge11": 0.59, "Ge12": 0.07, "F159": -0.49, "H160": -0.01, "mean of all atoms": 0.03}, "gap_eV": {"r²SCAN+rVV10": 1.78, "HSE06-D3(BJ)": 2.17}, "band_edges_from_the_vacuum_eV": {"r²SCAN+rVV10": {"highest_filled": -5.26, "lowest_empty": -3.48}, "HSE06-D3(BJ)": {"highest_filled": -5.44, "lowest_empty": -3.27}}, "dipole_e_Å": -0.02}, {"state": "the path's start", "is": "a minimum", "energy_eV": 0.0, "lengths_Å": {"F159–H160": 3.6, "Ge12–H160": 1.54, "Ge11–H160": 3.36, "Ge11–F159": 1.76}}, {"state": "the saddle", "is": "a saddle", "energy_eV": 1.78, "lengths_Å": {"F159–H160": 1.21, "Ge12–H160": 1.84, "Ge11–H160": 2.25, "Ge11–F159": 2.03}, "angles_deg": {"Ge12–H160–F159": 139, "Ge11–F159–H160": 84}, "imaginary_wavenumber_per_cm": 1044, "bonded_neighbours_Å": {"Ge11": "F159 2.03, Ge27 2.44, Ge23 2.44, Ge12 2.50", "Ge12": "H160 1.84, Ge28 2.46, Ge24 2.46, Ge11 2.50", "F159": "H160 1.21, Ge11 2.03", "H160": "F159 1.21, Ge12 1.84"}, "loewdin_charges_e": {"Ge11": 0.41, "Ge12": -0.14, "F159": -0.42, "H160": 0.28, "mean of all atoms": 0.03}, "gap_eV": {"r²SCAN+rVV10": 1.78, "HSE06-D3(BJ)": 2.17}, "dipole_e_Å": 0.07}, {"state": "the path's end", "is": "a minimum", "energy_eV": 1.49, "lengths_Å": {"F159–H160": 0.94, "Ge12–H160": 2.53, "Ge11–H160": 2.61, "Ge11–F159": 2.57}, "stiff_vibrations_per_cm": [3580], "bonded_neighbours_Å": {"Ge11": "Ge27 2.44, Ge23 2.44, Ge12 2.51", "Ge12": "Ge28 2.51, Ge24 2.51, Ge11 2.51", "F159": "H160 0.94", "H160": "F159 0.94"}, "loewdin_charges_e": {"Ge11": 0.28, "Ge12": -0.19, "F159": -0.42, "H160": 0.48, "mean of all atoms": 0.03}, "gap_eV": {"r²SCAN+rVV10": 1.46, "HSE06-D3(BJ)": 1.85}, "dipole_e_Å": 0.13}, {"state": "the surface after the step", "is": "a minimum", "bonded_neighbours_Å": {"Ge11": "Ge27 2.44, Ge23 2.44, Ge12 2.50", "Ge12": "Ge11 2.50, Ge28 2.52, Ge24 2.52"}, "loewdin_charges_e": {"Ge11": 0.21, "Ge12": -0.1, "mean of all atoms": 0.03}, "gap_eV": {"r²SCAN+rVV10": 1.11, "HSE06-D3(BJ)": 1.49}, "band_edges_from_the_vacuum_eV": {"r²SCAN+rVV10": {"highest_filled": -5.08, "lowest_empty": -3.97}, "HSE06-D3(BJ)": {"highest_filled": -5.24, "lowest_empty": -3.75}}, "dipole_e_Å": 0.15}, {"state": "the leaving gas", "is": "a molecule of HF", "lengths_Å": {"F159–H160": 0.92}, "stiff_vibrations_per_cm": [4094], "bonded_neighbours_Å": {"F159": "H160 0.92", "H160": "F159 0.92"}, "loewdin_charges_e": {"F159": -0.46, "H160": 0.53, "mean of all atoms": 0.04}, "homo_lumo_gap_eV": {"r²SCAN+rVV10": 9.74, "HSE06-D3(BJ)": 10.74}}]}, "structures": {"about": "Positions in Å of the reacting groups and the atoms that hold them, with the vacuum along +z. The slab is periodic in its plane, so two bonded atoms may be printed a cell apart. The minima and saddles are r²SCAN+rVV10's.", "the path's start": "Ge11 8.78 8.00 15.27; Ge12 11.29 8.00 15.34; Ge23 8.10 5.97 14.07; Ge24 11.89 6.00 14.07; Ge27 8.10 10.03 14.07; Ge28 11.89 10.01 14.07; F159 8.18 8.00 16.92; H160 11.78 8.00 16.79", "the saddle": "Ge11 8.96 8.00 15.02; Ge12 11.41 8.00 15.50; Ge23 8.09 5.93 14.07; Ge24 11.90 6.03 14.10; Ge27 8.09 10.07 14.08; Ge28 11.90 9.97 14.10; F159 9.01 8.00 17.05; H160 10.21 8.00 16.89", "the path's end": "Ge11 9.05 8.00 14.96; Ge12 11.46 8.00 15.68; Ge23 8.09 5.95 14.07; Ge24 11.89 6.09 14.12; Ge27 8.09 10.05 14.07; Ge28 11.89 9.91 14.12; F159 8.75 7.99 17.51; H160 9.69 7.99 17.50"}, "run_times": ["relaxations with the learned potential PET-MAD and D3(BJ) (160 atoms): 27 s on 8 vCPUs (AMD EPYC).", "search for the step's paths with the learned potential PET-MAD and D3(BJ) (160 atoms): 1,486 s on 16 vCPUs (AMD EPYC).", "r²SCAN+rVV10 relaxation in our DFT code, with the learned potential PET-MAD choosing the steps, 4 runs (158 to 160 atoms): 135 to 334 s each on 16 vCPUs (AMD EPYC, Intel Xeon).", "r²SCAN+rVV10 single point in our DFT code, with a search for lower electronic states, 8 runs (158 to 160 atoms): 281 to 1,335 s each on 16 vCPUs (AMD EPYC, Intel Xeon, Intel Xeon 6975P-C).", "r²SCAN+rVV10 search for saddles and their ends in our DFT code, with the learned potential PET-MAD choosing the steps (160 atoms): 2,098 s on 16 vCPUs (AMD EPYC).", "r²SCAN+rVV10 relaxation of a molecule in our DFT code, with the learned potential PET-MAD choosing the steps (2 atoms): 28 s on 8 vCPUs (Intel Xeon).", "r²SCAN+rVV10 single point of a molecule in our DFT code, with a search for lower electronic states (2 atoms): 25 s on 8 vCPUs (AMD EPYC 9755).", "rev-vdW-DF2 single point of a molecule in our DFT code, with a search for lower electronic states (2 atoms): 12 s on 8 vCPUs (AMD EPYC 9755).", "RPBE single point of a molecule in our DFT code, with a search for lower electronic states (2 atoms): 9 s on 8 vCPUs (AMD EPYC 9755).", "HSE06-D3(BJ) single point of a molecule in our DFT code, with a search for lower electronic states (2 atoms): 12 s on 8 vCPUs (AMD EPYC).", "rev-vdW-DF2 single point in our DFT code, with a search for lower electronic states (160 atoms): 336 s on 16 vCPUs (Intel Xeon).", "RPBE single point in our DFT code, with a search for lower electronic states (160 atoms): 160 s on 16 vCPUs (AMD EPYC).", "HSE06-D3(BJ) single point in our DFT code, with a search for lower electronic states (160 atoms): 44 s on one H100.", "rev-vdW-DF2 single points on 3 structures in our DFT code, with a search for lower electronic states (160 atoms): 1,775 s on 16 vCPUs (Intel Xeon Platinum 8259CL).", "RPBE single points on 3 structures in our DFT code, with a search for lower electronic states (160 atoms): 519 s on 16 vCPUs (AMD EPYC).", "HSE06-D3(BJ) single points on 3 structures in our DFT code, with a search for lower electronic states (160 atoms): 130 s on one H100.", "r²SCAN+rVV10 force constants by finite differences in our DFT code, 4 runs (158 to 160 atoms): 1,310 to 5,915 s each on 16 vCPUs (AMD EPYC, Intel Xeon).", "r²SCAN+rVV10 force constants by finite differences in our DFT code (2 atoms): 28 s on 8 vCPUs (AMD EPYC).", "single points of a molecule or a capped cluster in HSE06-D3(BJ), ωB97M-V, r²SCAN+rVV10, in a triple-zeta basis, in our DFT code, 3 runs (23 atoms): 73 to 95 s each on 16 vCPUs (Intel Xeon).", "single points of a molecule or a capped cluster in HSE06-D3(BJ), ωB97M-V, r²SCAN+rVV10, in a triple-zeta basis, in our DFT code, 2 runs (2 to 21 atoms): 3 to 46 s each on 8 vCPUs (AMD EPYC 9755)."]}